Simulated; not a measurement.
{"formula": "PuCl3", "space_group": "P6_3/m", "property": "phonon spectrum", "method": {"name": "harmonic phonons by finite displacements in r²SCAN", "program": "The DFT code for the forces and phonopy 4.13 for the interpolation, with our own scripts for the force constants and sums", "known_error": "Our tests against measurement had no spectrum whose electrons changed their state."}, "notes": ["The vibrations are calculated without spin–orbit coupling, which can shift them with such heavy atoms.", "We haven't tested the vibrations of any compound of Np, Pu, Am or Cm against measurement.", "The remaining notes are on the crystal's structure and ground state.", "A partly filled 5f shell has several states in r²SCAN, and a calculation can end in one that is up to 0.1 eV per atom above the lowest, with another gap and another ranking of the magnetic orders.", "r²SCAN puts the filled 5f levels of plutonium too high and the empty ones too low, so the real gap may be much wider than r²SCAN's, as it was by 1.5 to 2 eV in our tests of three dioxides.", "With spin–orbit coupling a gap in r²SCAN is usually too narrow, so it needn't be nearer the real one than the gap without.", "r²SCAN can choose the wrong magnetic order, or give one to a crystal that really has none."], "caution": "Some of these results are doubtful; see the notes after them.", "structure": {"cell": {"a": 7.412, "c": 4.284}, "sites": [["Pu", "2c", "1/3", "2/3", 0.25], ["Cl", "6h", 0.3895, 0.0853, 0.25]], "relaxed_in": "r²SCAN", "starting_structure": "a measured one from the Crystallography Open Database"}, "values": {"has_imaginary_modes": null, "highest_frequency_cm-1": null, "mean_frequency_cm-1": null, "zero_point_energy_meV_per_atom": null, "vibrational_entropy_J_per_K_mol_atoms": null, "isochoric_heat_capacity_J_per_K_mol_atoms": null}, "ground_state": {"method": "r²SCAN", "program": "dft", "energy_above_hull_meV_per_atom": 0, "magnetic_order": "ferromagnetic", "kind_of_order_is_decided_in_this_method": false}, "notes_on_the_results": {"notes": ["The spectrum isn't settled, since shifts of the atoms by about 0.003 Å changed the energy or the moments by more than harmonic forces allow.", "So the following numbers, which the forces give all the same, don't count as values. They may be far off, and show neither that the crystal is stable nor that it would distort. They were found by frozen waves at 8 distinct wavevectors, interpolated by phonopy from a superlattice that is at least 8 Å across. Its magnetic state has less symmetry than its space group, as has any distortion that comes with it, which can split modes, and where it makes two kinds of one named point, the softer is listed. The lowest mode is 301i cm⁻¹ at M.", "At Γ the optical modes are at 178i, 106i, 75i, 9, 66, 96, 134, 160, 165, 167, 176, 182, 189, 192, 203, 216, 217, 239, 333, 343 and 365 cm⁻¹. That is without the field of a longitudinal wave, which raises no mode above the highest. The whole spectrum's top is 382 cm⁻¹.", "On the zone's boundary, where a wave doubles the cell, the lowest mode at each point is 301i cm⁻¹ at M, 245i cm⁻¹ at L and 240i cm⁻¹ at A.", "With every imaginary mode, which is 16.1% of all, taken as a real one of the same size, the sums over the zone give a mean frequency of 162 cm⁻¹, a zero-point energy of 30.1 meV per atom, and at 298 K an entropy of 35.5 and a heat capacity of 23.5 J/(K·mol of atoms).", "The remaining notes are on the crystal's structure and ground state.", "The ground state's moments on plutonium are the spins alone, without the orbital moments that spin–orbit coupling brings. The real moments on plutonium, and their order, may be quite different, or they may vanish.", "A distortion to a lower symmetry strains the crystal by up to 0.7% and shifts atoms by up to 0.04 Å, which is averaged out in the structure that is given."]}, "run_times": {"this_property": ["r²SCAN single point, 65 runs (spin-polarised): from 76 s (8 atoms, 360 k-points) to 38 min (16 atoms, 180 k-points) on 16 vCPUs (AMD EPYC), summing to 12 h.", "PBEsol+U single point, 4 runs (8 atoms, spin-polarised): from 11 s (32 k-points, light settings) to 20 s (48 k-points) on 4 vCPUs (AMD EPYC), summing to 62 s.", "PBEsol+U search for the lowest filling of the orbitals, 2 runs (8 atoms, 12 k-points, spin-polarised, light settings): 9 to 35 s each on 4 vCPUs (AMD EPYC).", "PBEsol+U relaxation (8 atoms, 48 k-points, spin-polarised, 10 steps): 53 s on 4 vCPUs (AMD EPYC).", "PBEsol+U relaxation (8 atoms, 180 k-points, spin-polarised, 2 steps): 30 s on 16 vCPUs (AMD EPYC).", "PBEsol+U single point with band energies, 2 runs (8 atoms, 180 k-points, spin-polarised): 16 s (bands at 67 k-points) and 17 s (bands at 116 k-points) on 16 vCPUs (AMD EPYC).", "PBEsol+U single point with band energies (8 atoms, 180 k-points, bands at 17 k-points, spin-polarised): 42 s on 4 vCPUs (AMD EPYC).", "PBEsol+U DFPT permittivity and Born charges with their ground state (8 atoms, 105 k-points, 192-point k-mesh for the field's response in a reduced basis, 640-point k-mesh for the sum of the electric susceptibility, spin-polarised): 2.4 min on 16 vCPUs (AMD EPYC).", "phonopy, phonon spectrum and thermal properties from given force constants (8 atoms): 2 s on 4 vCPUs (AMD EPYC).", "Together these used 187 vCPU-hours."]}}